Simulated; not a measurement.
{"formula": "AgScTe2", "space_group": "P-3m1", "property": "dielectric response", "method": {"name": "r²SCAN perturbation theory for the field, and r²SCAN+rVV10 finite displacements for the vibrations, at 0 K", "program": "dft"}, "notes": ["In our tests on crystals that have gaps under 1.5 eV and no Pb or Bi, the electronic permittivity was up to 40% off.", "The indices and the reflectance, at normal incidence, hold well below the gap and above the vibrations, and the polarisability is by Clausius and Mossotti's relation. A single permittivity is a mean over directions, and the single index and the reflectance follow from the mean electronic permittivity. The principal indices are listed lowest first, and the birefringence is their spread.", "Tensors have x along a and y in the plane of a and b, and a Born tensor is that of the atom at its site's listed position, with a row for each direction of the field.", "The listed frequencies are harmonic, at Γ and transverse, with each degenerate set given once. Stability away from Γ wasn't calculated.", "The remaining notes are on the crystal's structure and ground state.", "r²SCAN+rVV10 puts Cu's and Ag's filled d levels too high, so such a compound's gap is typically 0.6 to 1.1 eV too narrow, and can close.", "With spin–orbit coupling a gap in r²SCAN+rVV10 is usually too narrow, so it needn't be nearer the real one than the gap without."], "caution": "Some of these results are doubtful; see the notes after them.", "structure": {"cell": {"a": 4.185, "c": 6.857}, "sites": [["Ag", "1a", 0, 0, 0], ["Sc", "1b", 0, 0, 0.5], ["Te", "2d", "1/3", "2/3", 0.2563]], "relaxed_in": "r²SCAN+rVV10", "starting_structure": "a calculated one from the Alexandria database"}, "values": {"static_permittivity": 25.4, "electronic_permittivity": 14.1, "ionic_permittivity": 11.3, "refractive_index": 3.75, "principal_refractive_indices": [3.669, 3.795, 3.795], "birefringence": 0.127, "reflectance_below_the_gap": 0.336, "electronic_polarisability_Å3_per_formula_unit": 20.2, "static_permittivity_tensor": [[27.9, 0, 0], [0, 27.9, 0], [0, 0, 20.2]], "electronic_permittivity_tensor": [[14.4, 0, 0], [0, 14.4, 0], [0, 0, 13.5]], "born_charges_e": [{"site": "Ag", "mean": 1.75, "tensor": [[1.72, 0, 0], [0, 1.72, 0], [0, 0, 1.81]]}, {"site": "Sc", "mean": 4.0, "tensor": [[4.6, 0, 0], [0, 4.6, 0], [0, 0, 2.82]]}, {"site": "Te", "mean": -2.88, "tensor": [[-3.16, 0, 0], [0, -3.16, 0], [0, 0, -2.32]]}], "infrared_active_frequencies_cm-1": [60, 81, 164, 233], "permittivity_that_each_adds": [1.59, 1.59, 7.43, 0.65], "other_optical_frequencies_cm-1": [101, 133], "highest_polar_longitudinal_frequency_cm-1": 250}, "ground_state": {"method": "r²SCAN+rVV10", "program": "dft", "energy_above_hull_meV_per_atom": 4, "magnetic_order": "none"}, "notes_on_the_results": {"notes": ["The least direct gap is only 1.08 eV in r²SCAN+rVV10, whose gaps are usually too narrow, so the electronic permittivity and the figures that grow with it may be too large. In our tests r²SCAN's ε∞ was 7% above measurement in GaAs, but 29% in Cu₂O, whose band edge has d states.", "Of the 11.3 that the ions add to the mean permittivity, 7.43 comes from the vibration at 164 cm⁻¹ (kinetic energy 82% Sc and 18% Te), 1.59 from that at 60 cm⁻¹ (73% Ag and 20% Te) and 1.59 from that at 81 cm⁻¹ (73% Ag and 26% Te). The polar vibrations' mean frequency, weighted by what each adds and taken over inverse squares, is 107 cm⁻¹.", "The lowest optical vibration's kinetic energy is 73% Ag and 20% Te, and the highest one's 88% Sc and 11% Te.", "Spin–orbit coupling more than halves the gap in r²SCAN+rVV10, so these values, which leave it out, may be far off.", "The structure's symmetry forbids piezoelectricity."], "on_the_method": {"known_error": "In our tests against measurements, in r²SCAN, electronic permittivities over 5, in transition metals' compounds, were typically 16% too high (12 crystals), and static ones from 20 to 40 were 16% off (20, mostly measured at room temperature)."}}, "run_times": {"this_property": ["r²SCAN+rVV10 finite-difference Γ-point phonons with their ground state (4 atoms, 288 k-points): 9 s on 16 vCPUs (AMD EPYC).", "r²SCAN DFPT permittivity and Born charges with their ground state (4 atoms, 288 k-points, 972-point k-mesh for the density and further k-points of its own for the field's response): 1.9 min on 4 vCPUs (AMD EPYC).", "Together these used 10 vCPU-minutes."]}}